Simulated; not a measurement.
{"formula": "LiY6Al5", "space_group": "Cmmm", "property": "Bader charges", "method": {"name": "r²SCAN, with Bader's analysis of the density", "program": "our DFT code", "known_error": "In our tests on over 100 crystals, our DFT code's and VASP's mean charges of an element differed by 0.01 e in the median, and by about 0.3 e at most, in perchlorates, where our DFT code's match a calculation with all the electrons."}, "notes": ["Sites are numbered by element in the order of the structure's list, and are given only where an element's atoms differ by 0.05 e or more.", "A Bader charge is not an oxidation state: in a salt it's usually smaller, and in an alloy it also counts how the atoms share the space.", "Our own script averages the atoms' charges, and gives any maximum of the density on a bond between two like atoms of a non-metal or metalloid to those atoms.", "Electrons between the atoms, as in an electride, count as an atom's unless the density has a maximum there."], "values": {"mean_charges_e": {"Li": 0.82, "Y": 1.31, "Al": -1.74}, "charges_of_unlike_sites_e": {"Al1": -1.9, "Al2": -1.99, "Al3": -1.42}, "mean_basin_volumes_Å3": {"Li": 3.9, "Y": 18.8, "Al": 33.5}}, "structure": {"cell": {"a": 5.129, "b": 15.409, "c": 7.19}, "sites": [["Li", "2a", 0, 0, 0], ["Y", "4l", 0, 0.5, 0.252], ["Y", "8n", 0, 0.1679, 0.2486], ["Al", "2d", 0, 0, 0.5], ["Al", "4i", 0, 0.3397, 0], ["Al", "4j", 0, 0.3338, 0.5]], "relaxed_in": "r²SCAN", "starting_structure": "a calculated one from the Alexandria database"}, "ground_state": {"method": "r²SCAN", "program": "our DFT code", "energy_above_hull_meV_per_atom": 4, "magnetic_order": "none"}, "run_times": {"this_property": ["Our DFT code, r²SCAN single point with Bader charges (12 atoms, 320 k-points): 31 s on 16 vCPUs (Intel Xeon)."]}}